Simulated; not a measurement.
{"formula": "K6PbO5", "space_group": "I4mm", "property": "Bader charges", "method": {"name": "r²SCAN, with Bader's analysis of the density", "program": "our DFT code", "known_error": "In our tests on over 100 crystals, our DFT code's and VASP's mean charges of an element differed by 0.01 e in the median, and by about 0.3 e at most, in perchlorates, where our DFT code's match a calculation with all the electrons."}, "notes": ["A Bader charge is not an oxidation state: in a salt it's usually smaller, and in an alloy it also counts how the atoms share the space.", "Our own script averages the atoms' charges, and gives any maximum of the density on a bond between two like atoms of a non-metal or metalloid to those atoms.", "The values leave out spin–orbit coupling.", "The remaining notes are on the crystal's structure and ground state.", "The gap in r²SCAN is typically 20 to 30% too narrow, by our tests."], "caution": "The crystal's structure or ground state is in some doubt; see the notes after the results.", "structure": {"cell": {"a": 8.473, "c": 6.233}, "sites": [["K", "4b", 0, 0.5, 0], ["K", "8c", 0.1975, 0.1975, 0.122], ["Pb", "2a", 0, 0, 0.679], ["O", "2a", 0, 0, 0.3393], ["O", "8d", 0.2542, 0, 0.7685]], "relaxed_in": "r²SCAN", "starting_structure": "a calculated one from the Open Quantum Materials Database"}, "values": {"mean_charges_e": {"K": 0.8, "Pb": 1.86, "O": -1.33}, "mean_basin_volumes_Å3": {"K": 19.1, "Pb": 17.8, "O": 18.2}}, "ground_state": {"method": "r²SCAN", "program": "our DFT code", "energy_above_hull_meV_per_atom": 38, "magnetic_order": "none"}, "notes_on_the_results": {"notes": ["The remaining notes are on the crystal's structure and ground state.", "Another structure of this formula, one built by analogy with a form of Na₆PbO₅, in space group Cmcm, lies 8 meV per atom below the crystal."]}, "run_times": {"this_property": ["Our DFT code, r²SCAN single point with Bader charges (12 atoms, 192 k-points): 22 s on 4 vCPUs (Intel Xeon)."]}}